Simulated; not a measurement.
{"formula": "Rb2UOS3", "space_group": "Immm", "property": "relaxed structure and formation energy", "method": {"name": "r²SCAN+rVV10", "program": "dft", "known_error": "On compounds of Pa to Cm in our tests, with or without rVV10, it missed over 50 measured formation enthalpies by 0.07 to 0.08 eV per atom and 147 volumes by 2.2% on average. Its competing phases and elements may have used any of our builds. Put on one zero, their energies agreed within 0.13 meV per atom in nine of ten, but about one magnetic run in fifty ended in another state."}, "notes": ["A learned potential took the relaxation's first steps, and DFT finished it. No distortion of lower symmetry was looked for, except any that an order of spins or orbitals brings, so the crystal may be unstable against one.", "The values with spin–orbit coupling rest on a further run, with no atom moved. All the others leave it out. With Pa to Cm we haven't tested the coupling's effect on the formation energy against measurement, and it can differ much between functionals and between programs.", "The hull is built from a list of measured and predicted phases of these elements, in the same method. Most of those were relaxed by a learned potential and then loosely by DFT, which in a few left the potential's cell as it was.", "In our tests the cohesive energies of Th to Cm missed by up to 1 eV per atom.", "A label such as S1 counts that element's sites, in the structure's order.", "Our list of phases has no other structure of this formula, so none was compared.", "Uranium has no stable isotope, so this crystal is radioactive.", "With spin–orbit coupling a gap in r²SCAN+rVV10 is usually too narrow, so it needn't be nearer the real one than the gap without."], "caution": "Some of these results are doubtful; see the notes after them.", "structure": {"cell": {"a": 4.182, "b": 5.269, "c": 16.97}, "sites": [["Rb", "4i", 0, 0, 0.3444], ["U", "2a", 0, 0, 0], ["O", "2b", 0, 0.5, 0.5], ["S", "2d", 0.5, 0, 0.5], ["S", "4i", 0, 0, 0.1462]], "relaxed_in": "r²SCAN+rVV10", "before_relaxation": {"source": "a calculated one from the Alexandria database", "space_group": "Immm", "cell": {"a": 4.23, "b": 5.307, "c": 17.344}, "sites": [["Rb", "4i", 0, 0, 0.3446], ["U", "2a", 0, 0, 0], ["O", "2b", 0, 0.5, 0.5], ["S", "2d", 0.5, 0, 0.5], ["S", "4i", 0, 0, 0.1439]]}}, "values": {"formation_energy_eV_per_atom": -1.864, "energy_above_hull_meV_per_atom": 44, "cohesive_energy_eV_per_atom": 4.69, "band_gap_eV": 0.92, "gap_is_direct": true, "least_direct_gap_eV": 0.92, "density_g_per_cm3": 4.63, "volume_Å3_per_atom": 26.71, "magnetic_order": "none", "formation_energy_with_spin_orbit_eV_per_atom": -1.89, "band_gap_with_spin_orbit_eV": 0.58, "least_direct_gap_with_spin_orbit_eV": 0.58, "dimensions_of_bonding": 3, "is_polar": false, "nearest_neighbours_Å": {"U–O": 2.09, "U–S": 2.48, "Rb–S": 3.36}, "neighbours": {"Rb": "7 S (1 at 3.36 and 6 at 3.37 Å)", "U": "2 O at 2.09 Å (180° apart) and 4 S (2 at 2.48 and 2 at 2.63 Å) [UO₂S₄ octahedron]", "O": "2 U at 2.09 Å (180° apart)", "S1": "2 U at 2.63 Å (180° apart) and 4 Rb at 3.37 Å", "S2": "1 U at 2.48 Å and 5 Rb (1 at 3.36 and 4 at 3.37 Å)"}, "shortest_distances_of_other_pairs_Å": {"Rb–O": 3.73}, "lowest_mixture_of_other_formulas": [{"formula": "Rb2UO2S2", "space_group": "C2/m", "share_of_atoms": 0.5, "formation_energy_eV_per_atom": -2.308, "structure_is_by_analogy": true}, {"formula": "RbUS3", "space_group": "Pm-3m", "share_of_atoms": 0.223, "formation_energy_eV_per_atom": -1.635, "structure_is_from": "Alexandria"}, {"formula": "Rb3US4", "space_group": "P2/c", "share_of_atoms": 0.214, "formation_energy_eV_per_atom": -1.603, "structure_is_from": "Alexandria"}, {"formula": "Rb2S5", "space_group": "P2_12_12_1", "share_of_atoms": 0.062, "formation_energy_eV_per_atom": -0.74, "structure_is_from": "the Materials Project"}], "energy_above_that_mixture_meV_per_atom": 44}, "notes_on_the_results": {"notes": ["Through its 2 O and 4 S, U shares corners with 4 U (U–O/S–U 180°). That count leaves out Rb.", "The formation energy is relative to bcc Rb, α-U, O₂ molecules and orthorhombic S₈.", "The relaxed crystal is itself among the listed phases, one from Alexandria.", "No moments survive from a start with parallel spins.", "The band gap is direct, at the zone-boundary point k = (0.5, 0.5, 0). Here k is in the reciprocal axes of the conventional cell.", "At its size, the gap in r²SCAN+rVV10 is typically 20 to 40% too narrow, by our tests, and can be under half the real one."]}, "run_times": {"relaxation_and_ground_state": ["The learned potential PET-OMat, first guess at the structure, which DFT may not use (7 atoms): 9 s on 4 vCPUs (AMD EPYC).", "r²SCAN+rVV10 single point, 4 runs (7 atoms): from 8 s (72 k-points) to 24 s (288 k-points) on 4 vCPUs, summing to 61 s.", "r²SCAN+rVV10 relaxation (7 atoms, 144 k-points, 5 steps): 41 s on 16 vCPUs (Intel Xeon).", "r²SCAN+rVV10 single point with band energies (7 atoms, 120 k-points, bands at 121 k-points): 4 s on 16 vCPUs (AMD EPYC).", "r²SCAN+rVV10 single point with band energies (7 atoms, 120 k-points, bands at 5 k-points): 8 s on 4 vCPUs (AMD EPYC).", "r²SCAN+rVV10+SOC single point with band energies, 2 runs (7 atoms, 72 k-points): 10 s (bands at 10 k-points) and 11 s (with a search for the band edges over many further k-points) on 16 vCPUs (Intel Xeon).", "Together these used 23 vCPU-minutes."]}}